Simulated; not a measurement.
{"formula": "Ti4ZnGaN2", "space_group": "P-6m2", "property": "Bader charges", "method": {"name": "r²SCAN, with Bader's analysis of the density", "program": "our DFT code", "known_error": "In our tests on over 100 crystals, our DFT code's and VASP's mean charges of an element differed by 0.01 e in the median, and by about 0.3 e at most, in perchlorates, where our DFT code's match a calculation with all the electrons."}, "notes": ["A Bader charge is not an oxidation state: in a salt it's usually smaller, and in an alloy it also counts how the atoms share the space.", "Our own script averages the atoms' charges, and gives any maximum of the density on a bond between two like atoms of a non-metal or metalloid to those atoms.", "Electrons between the atoms, as in an electride, count as an atom's unless the density has a maximum there."], "values": {"mean_charges_e": {"Ti": 1.45, "Zn": -0.96, "Ga": -1.0, "N": -1.91}, "mean_basin_volumes_Å3": {"Ti": 9.9, "Zn": 20.5, "Ga": 20.8, "N": 11.3}}, "structure": {"cell": {"a": 2.999, "c": 13.281}, "sites": [["Ti", "2g", 0, 0, 0.3372], ["Ti", "2h", "1/3", "2/3", 0.1654], ["Zn", "1a", 0, 0, 0], ["Ga", "1d", "1/3", "2/3", 0.5], ["N", "2i", "2/3", "1/3", 0.2501]], "relaxed_in": "r²SCAN", "starting_structure": "a calculated one from the Open Quantum Materials Database"}, "ground_state": {"method": "r²SCAN", "program": "our DFT code", "energy_above_hull_meV_per_atom": 17, "magnetic_order": "none"}, "run_times": {"this_property": ["Our DFT code, r²SCAN single point with Bader charges (8 atoms, 1,156 k-points): 31 s on 4 vCPUs (AMD EPYC)."]}}